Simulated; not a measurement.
{"formula": "YZrIn2", "space_group": "P4/mmm", "property": "magnetic moments under pressure", "method": {"name": "r²SCAN, from cells of slightly less and more volume with the shape and atoms relaxed, at 0 K", "program": "dft", "known_error": "In our tests of r²SCAN on three strongly magnetic metals, the net moment's fall with pressure was within 12% of the measured one in two of them, but three times too small in YFe₂, and in 29 crystals whose d ln m/d ln V was 1 or more, another meta-GGA found no magnetic order in half, and typically differed by a factor of two in the rest."}, "notes": ["The remaining notes are on the crystal's structure and ground state.", "r²SCAN can give a metal moments that are too large, or that the real one lacks, and can choose the wrong order."], "caution": "The crystal's structure or ground state is in some doubt; see the notes after the results.", "values": {"log_moment_slope_with_log_volume": 1.15, "hydrostatic_bulk_modulus_GPa": 78.4}, "structure": {"cell": {"a": 3.271, "c": 8.926}, "sites": [["Y", "1a", 0, 0, 0], ["Zr", "1b", 0, 0, 0.5], ["In", "2h", 0.5, 0.5, 0.2614]], "relaxed_in": "r²SCAN", "starting_structure": "a calculated one from the Alexandria database"}, "ground_state": {"method": "r²SCAN", "program": "dft", "energy_above_hull_meV_per_atom": 38, "magnetic_order": "antiferromagnetic", "kind_of_order_is_decided_in_this_method": false}, "notes_on_the_results": {"notes": ["With 2% less and more volume (steps of 0.02 in ln V), and the shape and atoms relaxed, in the same magnetic order, the pressure changes by +1.64 and −1.50 GPa, which is a bulk modulus of 78.4 GPa. Each 1% of volume changes a by 0.34% and c by 0.31%.", "The integral of the spin density's size, which is 0.13 μB per atom, changes by −2.18% when squeezed and by +2.40% when stretched, so d ln m/d ln V is 1.15.", "The remaining notes are on the crystal's structure and ground state.", "The magnetic order is undecided, since the lowest states are too close to rank with confidence."]}, "run_times": {"this_property": ["r²SCAN relaxation in a fixed cell, 5 runs (8 atoms, 484 k-points, spin-polarised): from 11 s (1 step) to 29 s (3 steps) on 16 vCPUs, summing to 1.7 min."]}}